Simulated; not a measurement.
{"material": "amorphous Bi₃₄Ti₇Te₅₉ oxide", "nominal_atomic_percent": {"Bi": 12.01, "O": 64.66, "Te": 20.85, "Ti": 2.47}, "how_its_cells_were_made": "The learned potential PET-MAD-S 1.6 cooled 6 melts of about 100 atoms (starting temperature 3500 to 4100 K) at 77 to 90 K/ps, with its pressure corrected to DFT's, to 45% of their starting temperature, and then to 300 K in a few ps. VASP, in r²SCAN+rVV10 without spin, then relaxed each glass's atoms and volume at 0 K. Springs kept the hot anions from pairing. So fast a quench leaves more disorder than a real glass has, and the composition may really crystallise or unmix.", "cell": "Number 2 of 6. One cell's values scatter about the glass's.", "atoms_in_the_cell": {"Bi": 12, "O": 66, "Te": 21, "Ti": 3}, "structure": {"method": "A learned potential's quench, last relaxed in r²SCAN+rVV10 by our DFT code.", "cubic_cell_side_angstrom": 11.763, "positions_angstrom": {"Bi": [[1.14, 4.07, 5.48], [0.99, 9.24, 4.25], [1.09, 10.01, 7.81], [3.7, 7.13, 10.14], [6.59, 7.95, 2.91], [7.66, 11.21, 4.77], [9.9, 8.44, 6.38], [0.56, 0.35, 1.6], [9.89, 5.4, 3.64], [1.9, 1.96, 8.71], [4.35, 4.13, 7.31], [10.13, 6.87, 11.27]], "O": [[8.89, 8.69, 10.56], [7.62, 7.21, 5.32], [10.24, 11.0, 0.16], [8.26, 9.68, 6.23], [11.36, 9.97, 5.79], [2.9, 6.88, 7.68], [2.44, 9.17, 9.6], [2.58, 2.86, 3.67], [7.15, 0.31, 6.82], [11.47, 6.4, 1.2], [0.61, 0.9, 4.53], [1.66, 10.64, 0.49], [10.02, 1.85, 10.54], [8.35, 3.82, 0.96], [7.16, 0.41, 2.28], [5.35, 7.16, 6.61], [6.51, 7.3, 10.61], [8.63, 9.6, 3.44], [10.84, 6.04, 9.45], [10.3, 3.36, 3.21], [5.78, 3.94, 2.23], [3.48, 3.56, 9.36], [1.25, 7.66, 5.74], [4.85, 0.98, 3.7], [3.45, 1.1, 10.55], [5.75, 9.65, 5.3], [2.48, 7.94, 0.14], [7.67, 6.24, 2.08], [6.01, 0.48, 9.39], [0.84, 2.18, 0.16], [5.36, 9.7, 7.81], [5.62, 2.44, 7.44], [11.39, 8.54, 11.03], [10.53, 9.3, 8.27], [4.82, 9.17, 11.66], [10.88, 8.09, 3.75], [3.02, 5.43, 5.33], [0.55, 5.29, 3.5], [4.68, 7.4, 1.97], [5.61, 6.03, 4.09], [7.46, 8.88, 1.04], [11.29, 10.44, 2.75], [5.03, 3.57, 4.92], [11.3, 2.56, 6.51], [0.74, 0.33, 7.26], [8.03, 4.55, 4.45], [10.48, 4.95, 5.72], [2.5, 0.19, 2.73], [9.35, 0.92, 4.17], [2.6, 2.84, 6.84], [8.53, 2.73, 6.74], [3.42, 11.62, 8.15], [1.76, 6.12, 9.97], [8.38, 5.4, 7.37], [0.83, 4.96, 7.5], [9.05, 11.36, 9.73], [0.24, 3.3, 9.5], [5.8, 3.23, 11.22], [5.89, 5.41, 8.78], [3.0, 9.85, 6.12], [7.58, 7.83, 8.15], [9.77, 1.46, 1.44], [4.03, 5.39, 11.48], [1.86, 7.64, 2.77], [0.31, 10.68, 9.83], [5.25, 10.23, 2.52]], "Te": [[3.67, 8.89, 1.42], [6.87, 5.46, 5.59], [4.36, 11.42, 9.82], [7.52, 6.18, 9.09], [6.97, 9.08, 11.03], [5.34, 0.25, 2.0], [10.04, 9.1, 2.35], [3.17, 7.3, 5.87], [7.14, 1.62, 8.11], [1.38, 6.02, 1.98], [0.73, 6.54, 8.47], [11.26, 3.21, 11.18], [3.97, 3.52, 11.23], [8.96, 0.56, 11.51], [8.78, 2.25, 2.89], [4.58, 10.81, 6.48], [11.13, 0.72, 5.93], [6.85, 4.89, 0.88], [4.42, 4.59, 3.53], [2.88, 1.14, 4.3], [9.85, 3.97, 7.26]], "Ti": [[6.51, 8.49, 6.68], [1.29, 9.43, 10.98], [10.26, 10.0, 9.95]]}}, "density": {"method": "The volume that VASP's r²SCAN+rVV10 gave after the learned potential's quench.", "known_error": "It was 4% from the measured density (root mean square) in 45 oxide glasses and dense films.", "g_per_cm3": 6.52}, "thermal_conductivity": {"method": "Calculated by the harmonic theory of Allen and Feldman, in r²SCAN+rVV10 without spin, by our plane-wave PAW DFT code. That relaxed the cell's atoms again at its volume, to 0.003 eV/Å, and found its force constants by perturbation theory, at 500 eV and Γ. They were interpolated to 4×4×4 wavevectors, with the long-ranged forces of the Born charges. A mode's diffusivity sums its couplings to the others by the heat flux, and we gave that sum's delta function a Gaussian's standard deviation of 0.82 meV, which is four spacings of the lower half of the modes. The modes have Bose–Einstein statistics, and the structure is frozen at every temperature. Anharmonicity, the long free paths of sound waves, any electrons' heat and a film's interfaces are left out.", "known_error": "It usually reads low, and it failed its check on films. For about 55 bulk oxide glasses at room temperature, it gave a median 0.8 of the measured value, and 0.65 to 1.1 for eight in ten. About a quarter of those were measured as diffusivities, which we multiplied by our own heat capacities. For 19 oxide and nitride films the median was 0.8 too, but that range was 0.5 to 1.6, and it predicted the changes between one laboratory's films no better than assuming none. In–Zn and In–Ga–Zn oxides read 0.45 to 0.75, and no oxide of Hf or Zr could be checked. Other temperatures are nearly unchecked, and the cold values can be much lower still, as Si₃N₄'s was at 100 K.", "cautions": ["Some of these results are doubtful; see the notes after them."], "at_300_k_w_per_m_k": 0.495, "along_x_y_and_z_at_300_k_w_per_m_k": [0.539, 0.489, 0.459], "by_temperature_w_per_m_k": {"100 K": 0.286, "150 K": 0.368, "200 K": 0.425, "250 K": 0.466, "300 K": 0.495, "400 K": 0.533, "500 K": 0.554, "600 K": 0.567}, "notes_on_the_results": {"cautions": ["In this cell, some interpolated modes away from Γ are imaginary, and are left out."]}}, "dielectric_response": {"method": "Perturbation theory in r²SCAN+rVV10 by our DFT code, on a shifted 2×2×2 mesh, with the ions' part from the harmonic modes at Γ. One soft mode can dominate that part in a cell.", "known_error": "These weren't themselves checked against measurements. In 356 oxide cells both constants were a median 2% above those of a method in VASP, whose static constant erred by about 25% against measured oxides. That one was 1.6 to 1.8 times too high for five of nine films with much La or Zr, and only 0.4 to 0.6 of the four highest measured constants, those of Nb₂O₅, SrTa₂O₆, LaLuO₃ and a bismuth borate.", "electronic_dielectric_constant": 4.87, "static_dielectric_constant": 25.5, "mean_born_charges_e": {"Bi": 4.52, "O": -2.34, "Te": 4.08, "Ti": 4.73}}, "run_times": ["r²SCAN+rVV10 relaxation, perturbation theory with a field and Allen–Feldman sums in our DFT code (102 atoms): 905 s on 16 vCPUs (AMD EPYC)."]}